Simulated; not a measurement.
{"formula": "HfTaO3N", "space_group": "P2_1", "property": "lattice thermal conductivity", "of": {"temperature_K": 300}, "method": {"name": "the phonons' Boltzmann equation with three-phonon, four-phonon and isotope scattering, and wave-like tunnelling between branches, on forces from r²SCAN", "program": "The DFT code, phono3py 4.13 and FourPhonon 1.3, with our own scripts for the force constants", "known_error": "In our test of r²SCAN near 300 K on 44 crystals that are bonded in three dimensions, it lay typically 13% above single crystals' measured values and 50% above polycrystals', and one in ten was off by a factor of 2."}, "notes": ["The conductivity is a mean over directions, for the perfect lattice as it is at 0 K, whether or not that survives to this temperature.", "The force constants were fitted to the forces in 142 randomly displaced supercells, with Born charges found by perturbation theory with r²SCAN.", "The strongest bonds set the cubic forces' share, which says little of a loosely held atom.", "The carriers' medians are weighted by the heat that each mode carries, and that of the free path needn't be the product of the other two. These medians follow whichever modes still carry the heat, so more scattering can raise them.", "Branches are counted from the lowest at each wavevector.", "The phonons' mesh has 729 wavevectors, and a listed mode's share of the heat is that of all its equivalent wavevectors together. The modes nearest Γ also stand for the longer waves that the mesh misses, so their shares, and those of the lowest frequencies, depend on the mesh.", "Tunnelling between branches is in the conductivity, and is left out of the shares of the heat and of the medians.", "The crystal is taken as perfectly ordered, and any mixing of its elements on one kind of site, as in a solid solution, would usually lower the conductivity, and greatly if their masses differ widely.", "An element's sites are numbered in the order in which the structure lists them.", "Wavevectors q are in the reciprocal axes of the conventional cell.", "The values leave out spin–orbit coupling.", "The remaining notes are on the crystal's structure and ground state.", "In a wide-gap oxide of Ti, V, Nb, Ta, Mo or W, the gap in r²SCAN is typically 0 to 15% below the measured edge of absorption, by our tests."], "structure": {"cell": {"a": 5.043, "b": 5.09, "c": 5.278, "beta": 99.14}, "sites": [["Hf", "2a", 0.2181, 0, 0.0359], ["Ta", "2a", 0.2123, 0.5919, 0.5368], ["O", "2a", 0.0537, 0.292, 0.7713], ["O", "2a", 0.4258, 0.6969, 0.8948], ["O", "2a", 0.4415, 0.844, 0.3979], ["N", "2a", 0.0519, 0.3045, 0.2906]], "relaxed_in": "r²SCAN", "starting_structure": "a calculated one from the Materials Project"}, "values": {"conductivity_W_per_m_K": 13, "conductivity_by_axis_W_per_m_K": {"a": 13, "b": 14, "c": 12}, "isotopically_pure_conductivity_W_per_m_K": 13, "conductivity_in_100_nm_grains_W_per_m_K": 7.9, "conductivity_by_axis_within_one_100_nm_grain_W_per_m_K": {"a": 7.4, "b": 9.1, "c": 7.2}, "frequency_below_which_heat_is_carried_in_100_nm_grains_cm-1": {"50%": 98, "90%": 265}, "percent_of_heat_by_the_lowest_three_branches_in_100_nm_grains": 61, "lattice_thermal_diffusivity_mm2_per_s": 4.8, "isochoric_heat_capacity_MJ_per_m3_K": 2.72, "heat_carriers": {"median_free_path_nm": 54, "median_speed_km_per_s": 3.0, "median_lifetime_ps": 15, "percent_of_heat_capacity_that_carries_half_the_heat": 1.3}, "frequency_below_which_heat_is_carried_cm-1": {"50%": 72, "90%": 199}, "percent_of_heat_by_frequency_cm-1": {"0 to 50": 30, "50 to 100": 38, "100 to 150": 12, "150 to 200": 10, "200 to 250": 3, "250 to 300": 1, "300 to 350": 1, "over 350": 5}, "percent_of_heat_by_branch": {"1": 27, "2": 27, "3": 20, "4": 2, "5": 2, "6": 2, "7 to 36": 20}, "modes_that_carry_the_most_heat": [{"branch": 3, "at": "q = (0, 1/9, 0)", "equivalent_wavevectors": 2, "frequency_cm-1": 48, "speed_km_per_s": 6.5, "lifetime_ps": 51, "percent_of_heat": 2.7}, {"branch": 3, "at": "q = (1/9, 0, 0)", "equivalent_wavevectors": 2, "frequency_cm-1": 47, "speed_km_per_s": 6.2, "lifetime_ps": 50, "percent_of_heat": 2.3}, {"branch": 2, "at": "q = (1/9, 1/9, 0)", "equivalent_wavevectors": 4, "frequency_cm-1": 38, "speed_km_per_s": 3.5, "lifetime_ps": 82, "percent_of_heat": 2.0}, {"branch": 2, "at": "q = (0, 1/9, 1/9)", "equivalent_wavevectors": 4, "frequency_cm-1": 36, "speed_km_per_s": 3.5, "lifetime_ps": 80, "percent_of_heat": 2.0}, {"branch": 3, "at": "q = (0, 0, 1/9)", "equivalent_wavevectors": 2, "frequency_cm-1": 44, "speed_km_per_s": 6.1, "lifetime_ps": 39, "percent_of_heat": 1.7}, {"branch": 1, "at": "q = (0, 0, 1/9)", "equivalent_wavevectors": 2, "frequency_cm-1": 21, "speed_km_per_s": 3.4, "lifetime_ps": 120, "percent_of_heat": 1.6}, {"branch": 3, "at": "q = (1/9, 1/9, 0)", "equivalent_wavevectors": 4, "frequency_cm-1": 67, "speed_km_per_s": 6.1, "lifetime_ps": 19, "percent_of_heat": 1.5}, {"branch": 3, "at": "q = (0, 1/9, 1/9)", "equivalent_wavevectors": 4, "frequency_cm-1": 62, "speed_km_per_s": 5.8, "lifetime_ps": 21, "percent_of_heat": 1.4}], "heat_capacity_weighted_anharmonic_linewidth_percent_of_frequency": 1.2, "cubic_forces_at_classical_thermal_displacements_percent_of_harmonic": 12, "four_phonon_percent_of_heat_carrying_phonons_scattering": 3, "tunnelling_percent_of_conductivity": 2}, "ground_state": {"method": "r²SCAN", "program": "dft", "energy_above_hull_meV_per_atom": 52, "magnetic_order": "none"}, "notes_on_the_results": {"notes": ["The conductivity would be 3% higher without four-phonon scattering, and unchanged in the relaxation-time approximation.", "Our own correction for the longest sound waves, which phono3py's mesh samples poorly, gives 12% of the conductivity.", "The grains' walls are taken to scatter every phonon. The conductivity in grains includes 0.29 W/(m K) of tunnelling, which was calculated again with the walls' scattering added to the modes' widths. The values by axis within one grain include tunnelling.", "By the fitted force constants, the lowest optical mode at Γ is 123 cm⁻¹, moving the atoms mostly along c, with 55% of its kinetic energy on Hf, 24% on O (12% on O2) and 20% on Ta; and the lowest mode of the waves that double the cell, at q = (0, 0, 1/2), is 77 cm⁻¹, with 48% of its kinetic energy on Ta and 45% on Hf. A mode can be low because its atoms are heavy, so these shares needn't show which atom is held most loosely.", "A separate calculation of its harmonic spectrum, by frozen waves, found no imaginary mode at its own wavevectors."]}, "run_times": {"this_property": ["Drawing of randomly displaced supercells: 3 s on 4 vCPUs (AMD EPYC).", "r²SCAN single point, 48 runs: from 10 s to 33 s (both of those: 60 atoms, 2×2×2 k-mesh) on 16 vCPUs (Intel Xeon), summing to 16 min.", "r²SCAN single point, 98 runs: from 15 s (48 atoms, 4 k-points) to 47 s (60 atoms, 6 k-points) on 4 vCPUs (Intel Xeon), summing to 49 min.", "r²SCAN DFPT permittivity and Born charges with their ground state (12 atoms, 72 k-points, further k-points of its own for the field's response): 18 s on 16 vCPUs (Intel Xeon).", "phono3py and FourPhonon, phonon Boltzmann transport with three-phonon scattering and randomly sampled four-phonon processes, after a fit of force constants to given forces (12 atoms, 729 three-phonon q-points): 8.4 min on 16 vCPUs (AMD EPYC).", "Together these used 9.7 vCPU-hours."]}}